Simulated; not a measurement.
{"formula": "SiP", "space_group": "Cmc2_1", "property": "refractive index and optical absorption", "method": {"name": "r²SCAN+rVV10 by independent particles, moved to HSE06's gap, without excitons, local fields, phonons or spin–orbit coupling", "program": "dft", "known_error": "In our tests on 54 crystals with direct gaps over 1.2 eV, it missed the refractive index measured below the gap by 3% on average, while Abbe numbers were about a quarter too high, and absorption near the edge was often only half the measured."}, "notes": ["Local fields would lower the index and the absorption most for light polarised perpendicular to its layers. In our tests on four layered semiconductors, that index less the one within the layers was 0.2 to 0.6 too high, so a large birefringence may be half the real one, and a small one many times too small or of the wrong sign.", "The onsets share the error of HSE06's gap. In our tests on 150 semiconductors to which it gave 1 to 4 eV, HSE06 missed the measured gap by 0.3 eV on average, and was up to about 1 eV too narrow in ionic ones.", "Coordinates of k are in the reciprocal axes of the conventional cell.", "The remaining notes are on the crystal's structure and ground state.", "The gap in r²SCAN+rVV10 is typically 20 to 30% too narrow, by our tests."], "caution": "Some of these results are doubtful; see the notes after them.", "values": {"refractive_index_at_long_wavelengths": 2.99, "electronic_permittivity": 8.94, "refractive_index_at_589_nm": 3.29, "refractive_index_at_589_nm_by_polarisation": {"along a": 3.39, "along b": 3.32, "along c": 3.16}, "birefringence_at_long_wavelengths": 0.204, "birefringence_at_589_nm": 0.229, "abbe_number": null, "onset_of_direct_absorption_at_1_per_μm_eV": 2.59, "onset_above_band_gap_eV": 0.72, "onset_of_direct_absorption_at_10_per_μm_eV": 3.13, "direct_absorption_at_589_nm_per_μm": 0.16, "efficiency_of_an_ideal_solar_cell_0.5_μm_thick_by_direct_absorption_percent": 11.5}, "structure": {"cell": {"a": 3.518, "b": 20.508, "c": 13.827}, "sites": [["Si", "4a", 0, 0.0599, 0], ["Si", "4a", 0, 0.1707, 0.0416], ["Si", "4a", 0, 0.2021, 0.6129], ["Si", "4a", 0, 0.205, 0.4438], ["Si", "4a", 0, 0.4326, 0.9288], ["Si", "4a", 0, 0.4356, 0.0981], ["P", "4a", 0, 0.0004, 0.6401], ["P", "4a", 0, 0.1138, 0.3521], ["P", "4a", 0, 0.2311, 0.9018], ["P", "4a", 0, 0.3106, 0.6423], ["P", "4a", 0, 0.3444, 0.1897], ["P", "4a", 0, 0.4589, 0.3993]], "relaxed_in": "r²SCAN+rVV10", "starting_structure": "a measured one from the Crystallography Open Database"}, "ground_state": {"method": "r²SCAN+rVV10", "program": "dft", "energy_above_hull_meV_per_atom": 0, "magnetic_order": "none"}, "notes_on_the_results": {"notes": ["Every transition is moved up by 0.42 eV, which makes the least direct gap 1.98 eV, as in HSE06. The band gap in HSE06 is 1.87 eV, and without phonons nothing is absorbed between the two.", "The transition across r²SCAN+rVV10's least direct gap, at a point near k = (0, 0.28, 0), is forbidden or nearly so: its Kane energy 2|p|²/m is under 0.01 eV. The first transition at that point whose mean Kane energy is 1 eV or more lies 1.27 eV higher.", "Direct absorption that is under 1 per μm, but can still matter in a thick piece, begins at the least direct gap of 1.98 eV.", "Some polarisation reaches 1 per μm at 2.41 eV, and at 2.65 eV all of them do, a spread of 0.24 eV. By axis, it is first reached at 2.41 eV along a, 2.65 eV along b and 2.60 eV along c.", "Up to 9 eV, the mean ε₂, smoothed, has a peak of 26 at 5.2 eV.", "Light of 589 nm lies above the direct gap, so the index there is the real part of a complex one, which we haven't tested and which can change fast with the wavelength. The mean index rises by 0.2787 from 656 to 486 nm, for an Abbe number of 8.2, which doesn't count, since the crystal absorbs at or near those wavelengths.", "Sunlight (AM1.5G) offers 17.8 mA/cm² above the band gap of 1.87 eV, of which a film 500 nm thick on a mirror, with no reflection at its front, absorbs 8.1. With only the radiative loss of a perfect absorber with that gap, a film's efficiency would be 11.5%."]}, "run_times": {"this_property": ["HSE06 single point with band energies (24 atoms, 40 k-points, bands at 5 k-points): 3.3 min on 32 vCPUs (Intel Xeon).", "r²SCAN+rVV10 single point with independent-particle optics, 2 runs (24 atoms, 40 k-points): 38 s (1 k-point for the optics, 39 empty bands) and 6.1 min (95 empty bands) on 4 vCPUs (AMD EPYC).", "Together these used 2.2 vCPU-hours."]}}